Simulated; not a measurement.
{"formula": "Y2Au3Zn6", "space_group": "P-62m", "property": "optical response and colour of a metal", "method": {"name": "r²SCAN", "program": "dft", "known_error": "In our tests on 21 metals, its reflectance near 633 nm missed the measured one by 4 percentage points in the median, but by 19 to 28 in copper, TiN and AuAl₂, and in an earlier test by 38 in VN."}, "notes": ["The spectrum is that of independent particles, without local fields or spin–orbit coupling. The free electrons' damping isn't calculated, but taken as 0.1 eV. The transitions between bands are smeared by 0.1 eV, and their lifetimes, which would smooth peaks and dips, are left out.", "A reflectance is a flat surface's at normal incidence, and the colour is that of its mirror reflection in daylight. They and ε are means over polarisations. The film is free-standing and has that mean ε, and the sunlight is AM1.5G. The sphere is far smaller than the wavelength, and a value for a range is a mean over photon energy.", "r²SCAN puts the filled d bands of Au too high, so any transitions from them begin too low, in a true metal by some tenths of an eV.", "The lowest plasmon is taken as the first energy at which ε₁ rises through zero with an ε₂ under 2, or under 5 if that zero is sharp. The strongest peak of energy loss can lie far higher. Over 8 eV ε₁ often grazes zero, so the plasmon can be many eV wide, and another zero could have counted. Its energy hasn't been tested against measurement."], "structure": {"cell": {"a": 7.607, "c": 4.11}, "sites": [["Y", "2c", "1/3", "2/3", 0], ["Au", "3g", 0.3989, 0, 0.5], ["Zn", "3f", 0.191, 0, 0], ["Zn", "3g", 0.733, 0, 0.5]], "relaxed_in": "r²SCAN", "starting_structure": "a calculated one from the Alexandria database"}, "values": {"unscreened_plasma_energy_of_free_electrons_eV": 4.69, "least_unscreened_plasma_energy_over_polarisations_eV": 3.88, "polarisation_of_plasmon_and_onset": "along c", "lowest_plasmon_eV": 12.22, "interband_onset_eV": null, "reflectance_percent": {"450 nm": 64, "550 nm": 72, "633 nm": 76, "650 nm": 76}, "permittivity_at_633_nm": {"ε1": -19, "ε2": 18}, "interband_ε2": {"0.5 eV": 111, "0.75 eV": 71, "1 eV": 52, "1.25 eV": 37, "1.5 eV": 31, "2 eV": 16, "3 eV": 7.1, "5 eV": 6.1}, "plasmonic_quality_−ε1/ε2_at_633_nm": 1.1, "colour_CIELAB": {"L*": 88, "a*": 1, "b*": 6, "C*": 7}, "sunlight_absorbed_by_an_opaque_piece_percent": 27, "daylight_through_a_10_nm_film_percent": 28, "width_of_hyperbolic_range_eV": 0.0, "absorption_of_a_small_sphere_in_water_um2_per_um3": {"400 to 700 nm": 20, "700 to 1350 nm": 3.2}, "mean_interband_ε2_from_800_to_2500_nm": 57}, "ground_state": {"method": "r²SCAN", "program": "dft", "energy_above_hull_meV_per_atom": 61, "magnetic_order": "none"}, "notes_on_the_results": {"notes": ["The free electrons' plasma energy is 4.69 eV (3.9 across c and 6.0 along c). The plasmon is given for light polarised along c, where the crystal conducts best. That polarisation's ε₁ first rises through zero at 4.48 eV, but with an ε₂ of 4.2 that is too damped to count as a plasmon. With such a loss a zero counts only if its width is under a fifth of its energy, and this one's width is 1.93 eV. The lowest zero that is sharp, or has little loss, is the plasmon at 12.22 eV.", "For light polarised along c, the ε₂ of the transitions between bands is already over 1 at 0.3 eV, the lowest energy that is looked at, so no onset is given. A clear window, in which it stays under 1 just above the plasmon, is looked for only where the plasmon lies under 5 eV.", "The absorption of a small sphere of it in water has no strong, clear peak between 0.5 and 5 eV, but rises to 73 μm² per μm³ by 5 eV. The sphere's plasmon needs ε₁ near −3.5 and a small ε₂.", "From 4.84 eV to 5.47 eV, ε₁ is negative for one polarisation and positive for another, and that is the widest of several such stretches. But to count as hyperbolic it has to be larger in size than ε₂ in both, and no such range is 0.05 eV wide. Within that stretch it comes nearest at 5.24 eV, where ε is −2.3 + 6.3i across c and 1.0 + 5.8i along c."]}, "run_times": {"this_property": ["r²SCAN single point with independent-particle optics (11 atoms, 396 k-points, 149 bands, k·p interpolation between the k-points): 3.1 min on 4 vCPUs (Intel Xeon)."]}}